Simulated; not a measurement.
{"formula": "ZnMn2O4", "space_group": "I4_1/amd", "property": "magnetic ground state among collinear orders", "method": {"name": "r²SCAN+U (U = 1.7 eV on Mn)", "program": "dft", "known_error": "On oxides and halides with a U in our tests, it told rightly whether a magnet has a net moment or is an antiferromagnet in 158 of 184, missed measured ordered moments by 0.3 μB on average, and gave an order to 10 of 11 that really have none."}, "notes": ["The moments are spins alone, and a site's is that within a sphere whose radius is about 0.4 of its atom's shortest bond.", "In our tests on oxides, the gap in r²SCAN with a U missed measured ones by 0.5 eV on average, and was about as often too wide as too narrow."], "caution": "Some of these results are doubtful; see the notes after them.", "values": {"magnetic_order": "antiferromagnetic", "kind_of_order_is_decided_in_this_method": true, "net_moment_μB_per_formula_unit": 0.0, "site_moments_μB": {"Mn": [3.33, -3.33], "O": [0.05, -0.05]}, "list_of_orders": [{"order": "the ground state's order (spins opposed in all of the Mn–Mn pairs at 2.86 Å, half at 3.08 Å and all at 5.45 Å)", "energy_meV_per_magnetic_atom": -43}, {"order": "spins opposed in all of the Mn–Mn pairs at 2.86 Å, half at 3.08 Å and none at 5.45 Å", "energy_meV_per_magnetic_atom": -40}, {"order": "spins opposed in half of the Mn–Mn pairs at 2.86 Å, 3/4 at 3.08 Å and half at 5.45 Å", "energy_meV_per_magnetic_atom": -27}, {"order": "spins opposed in half of the Mn–Mn pairs at 2.86 Å, half at 3.08 Å and half at 5.45 Å", "energy_meV_per_magnetic_atom": -23}, {"order": "parallel spins", "energy_meV_per_magnetic_atom": 0}]}, "structure": {"origin_choice": 2, "cell": {"a": 5.721, "c": 9.265}, "sites": [["Zn", "4a", 0, 0.75, 0.125], ["Mn", "8d", 0, 0, 0.5], ["O", "16h", 0, 0.0237, 0.2546]], "relaxed_in": "r²SCAN+U (U = 1.7 eV on Mn)", "starting_structure": "a measured one from the Crystallography Open Database"}, "measured": ["The measured magnetic order is antiferromagnetic, two-dimensional, with k = (0.526, 1, 0), down to 0.3 K, by neutron diffraction, on a single crystal and a powder (Disseler et al., Scientific Reports, 2015).", "A real order can be non-collinear, or repeat over a longer distance than any of the few arrangements that are calculated."], "ground_state": {"method": "r²SCAN+U", "program": "dft", "energy_above_hull_meV_per_atom": 0}, "notes_on_the_results": {"notes": ["By their coarse meshes of k-points, the list's energies can be several meV off.", "Spins are opposed in all of the Mn–Mn pairs at 2.86 Å and in half at 3.08 Å. The spins form alternating (110) layers, 2.0 Å apart.", "This is the lowest state found from eight collinear starts. The list's distances and energies, per Mn, are from rougher runs with fewer k-points, on the structure relaxed from parallel spins. With the two compared states relaxed and with the full k-points, this state lies 44 meV per Mn below parallel spins. The list leaves out further states, from −22 up.", "In its magnetic order, a distortion strains the crystal by up to 0.4%, which is averaged out in the structure that is given.", "The electrons with a U may settle in several states, and this is the lowest that a search found in this cell."]}}